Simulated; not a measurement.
{"formula": "Pd2GaTe", "space_group": "P2_1/c", "property": "Bader charges", "method": {"name": "r²SCAN, with Bader's analysis of the density", "program": "our DFT code", "known_error": "In our tests on over 100 crystals, our DFT code's and VASP's mean charges of an element differed by 0.01 e in the median, and by about 0.3 e at most, in perchlorates, where our DFT code's match a calculation with all the electrons."}, "notes": ["Sites are numbered by element in the order of the structure's list, and are given only where an element's atoms differ by 0.05 e or more.", "A Bader charge is not an oxidation state: in a salt it's usually smaller, and in an alloy it also counts how the atoms share the space.", "Our own script averages the atoms' charges, and gives any maximum of the density on a bond between two like atoms of a non-metal or metalloid to those atoms.", "Electrons between the atoms, as in an electride, count as an atom's unless the density has a maximum there.", "The values leave out spin–orbit coupling."], "values": {"mean_charges_e": {"Pd": -0.32, "Ga": 0.58, "Te": 0.07}, "charges_of_unlike_sites_e": {"Pd1": -0.38, "Pd2": -0.27}, "mean_basin_volumes_Å3": {"Pd": 18.3, "Ga": 13.6, "Te": 25.9}}, "structure": {"cell": {"a": 7.788, "b": 6.671, "c": 5.942, "beta": 99.27}, "sites": [["Pd", "4e", 0.1057, 0.1937, 0.0131], ["Pd", "4e", 0.3065, 0.7, 0.5765], ["Ga", "4e", 0.1034, 0.5624, 0.8317], ["Te", "4e", 0.3551, 0.067, 0.7603]], "relaxed_in": "r²SCAN", "starting_structure": "a calculated one from the Alexandria database"}, "ground_state": {"method": "r²SCAN", "program": "our DFT code", "energy_above_hull_meV_per_atom": 32, "magnetic_order": "none"}, "run_times": {"this_property": ["Our DFT code, r²SCAN single point with Bader charges (16 atoms, 300 k-points): 30 s on 16 vCPUs (Intel Xeon)."]}}